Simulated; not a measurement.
{"formula": "Ge4SeS3", "space_group": "P-1", "property": "a dopant's or impurity's charge states, levels and formation energy", "of": {"defect": "F on Se's site"}, "series": ["Guests on Se's site in Ge4SeS3 (P-1)", "F on Se's site in different crystals"], "results": {"r²SCAN+rVV10": {"method": {"name": "r²SCAN+rVV10 supercell at one k-point, searched from several starting structures in PBEsol, corrected for its size, and set against HSE06's band edges, with the energies of the states that are stable or nearly so from a larger supercell of 144 atoms at four k-points", "program": "VASP 6.6.1 for the supercells and the alignment of the band edges, and our DFT code for the host's permittivities, gap in HSE06 and competing phases, with our own scripts for the search, the relaxations and the size correction", "known_error": "As it's run here, 16 levels of single donors were 0.12 eV from measured ones on average, or 39% of their mean depth. It gave no value for 4 more, which may be the harder ones. The tests of the method as it's run here weren't blind: the calculation, and our rules for which values count, were refined after results on those cases had been seen, though nothing was fitted to them. With earlier builds and no larger supercell, a blind test missed our pass mark on 20 donors, whose depths were 0.15 eV from measured ones on average (75% of the mean depth). Formation energies were checked only for 8 interstitial 3d metals in Si, and were 0.43 eV (16%) from measured ones on average, and mostly too low.", "formation_energies": "They are VASP's, all raised by 0.05 eV, which is our DFT code's difference from it on single points at a charge of +1, each with its own elements. That is because VASP's PAW files here are lighter."}, "values": {"host_band_gap_in_HSE06_eV": 1.62, "stable_charges": [1, -1], "transition_levels": [{"charges": "+1/-1", "above_valence_band_eV": 0.95, "below_conduction_band_eV": 0.67}], "formation_energy_with_fermi_level_at_valence_band_top_eV": {"+1": 0.49, "0": 1.75, "-1": 2.39}, "formation_energy_with_fermi_level_in_mid_gap_eV": 1.29, "growth_for_these_energies": {"favours_the_defect": "most", "chemical_potentials_from_elements_at_0_K_eV": {"F": -3.34, "Se": -0.48}, "in_equilibrium_with": ["the phases into which the crystal would decompose, in its place", "elemental Ge", "solid GeSe from Alexandria", "solid Ge₃F₈ from the Materials Project"]}}, "bader_charges": {"method": "Bader's partition of r²SCAN+rVV10's density in our DFT code, on VASP's structures and spins, in units of e. They are usually much smaller than formal charges.", "by_the_cell's_charge": {"+1": {"guest": -0.77, "atom_that_it_replaces": -0.68, "nearest_neighbours": [{"element": "Ge", "count": 2, "mean_charge": 1.03, "in_the_perfect_crystal": 0.8}]}, "−1": {"guest": -0.79, "atom_that_it_replaces": -0.68, "nearest_neighbours": [{"element": "Ge", "count": 1, "mean_charge": 1.06, "in_the_perfect_crystal": 0.8}]}}}, "second_code": {"method": "Our DFT code repeated the stable states in r²SCAN+rVV10 as single points on VASP's structures and spins, with its own PAW files and its own energies of the elements. It then searched each for a lower electronic state, with the spin free and the atoms held. The structures, the band edges, any change in a larger supercell and any hydrogen-like estimate are taken from the first calculation, so those aren't checked.", "levels_above_valence_band": {"(+1/−1)": {"VASP_eV": 0.95, "dft_eV": 0.95, "difference_as_percent_of_the_gap": 0.1}}, "formation_energy_from_the_elements_in_mid_gap": {"VASP_eV": -1.61, "dft_eV": -1.56, "difference_as_percent": 3.2}, "search_by_charge": {"+1": "It found no state more than 0.05 eV lower.", "−1": "It found no state more than 0.05 eV lower."}}}, "HSE06": {"method": {"name": "HSE06 supercell at one k-point, with the atoms relaxed from where r²SCAN+rVV10 left them after a search in PBEsol, and corrected for its size, with r²SCAN+rVV10's changes of energy in a larger supercell of 144 atoms at four k-points", "program": "Our DFT code, after the semilocal runs in VASP 6.6.1, with our own scripts for the search, the relaxations and the size correction", "known_error": "As it's run here, 19 levels of single donors were 0.10 eV from measured ones on average, or 32% of their mean depth. It gave no value for 1 more, which may be the harder ones. The tests of the method as it's run here weren't blind: the calculation, and our rules for which values count, were refined after results on those cases had been seen, though nothing was fitted to them. With an earlier build of VASP, no larger supercell and the atoms held, a blind test missed our pass mark on 20 donors, whose depths were 0.13 eV from measured ones on average (59% of the mean depth)."}, "values": {"host_band_gap_eV": 1.64, "stable_charges": [1, -1], "transition_levels": [{"charges": "+1/-1", "above_valence_band_eV": 1.06, "below_conduction_band_eV": 0.58}]}}, "DD-RSH-CAM": {"method": {"name": "DD-RSH-CAM supercell at one k-point, with the atoms relaxed from where r²SCAN+rVV10 left them after a search in PBEsol, and corrected for its size, with r²SCAN+rVV10's changes of energy in a larger supercell of 144 atoms at four k-points", "program": "Our DFT code, after the semilocal runs in VASP 6.6.1, with our own scripts for the search, the relaxations and the size correction", "known_error": "As it's run here, 20 levels of single donors were 0.15 eV from measured ones on average, or 50% of their mean depth, and mostly too deep. The tests of the method as it's run here weren't blind: the calculation, and our rules for which values count, were refined after results on those cases had been seen, though nothing was fitted to them. With an earlier build of VASP, no larger supercell and the atoms held, a blind test missed our pass mark on 17 donors, whose depths were 0.19 eV from measured ones on average (79% of the mean depth)."}, "values": {"host_band_gap_eV": 1.57, "stable_charges": [1, -1], "transition_levels": [{"charges": "+1/-1", "above_valence_band_eV": 1.02, "below_conduction_band_eV": 0.56}]}}}, "agreement": "The functionals r²SCAN+rVV10, HSE06 and DD-RSH-CAM agree that this defect can turn positive (a donor level) or negative (an acceptor level), and that it is stable at a charge of +1 and −1. A level counts here however deep it is, and needn't dope the crystal. The one level that can be compared is (+1/−1): r²SCAN+rVV10, HSE06 and DD-RSH-CAM put it 59%, 65% and 65% of the way up their gaps, and differ by 6% of the gap. These results aren't independent: the hybrids start from r²SCAN+rVV10's structures and spins, or from each other's, and try no other charge, and r²SCAN+rVV10 takes HSE06's band edges.", "formation_energy_from_the_elements_in_mid_gap": {"about": "The guest comes from its element at 0 K, and any atom that it replaces returns to its own, so no compound limits their chemical potentials. The Fermi level is in the middle of HSE06's gap, and each method has its own lowest charge there. The elements have r²SCAN's structures and magnetic orders in each method, but for weak moments and moves worth under 0.05 eV, and any change that r²SCAN found in a larger supercell is added in each. Unless it's noted otherwise, the r²SCAN and rev-vdW-DF2 values are VASP's, shifted by our DFT code's difference from it on single points in r²SCAN. The HSE06 value comes from the same code and supercells as its levels, with no dispersion forces. The rev-vdW-DF2 value comes from single points in VASP on r²SCAN's structures and spins, at each charge within 0.5 eV of the lowest in r²SCAN. HSE06's and rev-vdW-DF2's formation energies haven't been checked against measurements.", "r²SCAN+rVV10": {"program": "VASP, shifted towards our DFT code", "charge": 1, "energy_eV": -1.56}, "HSE06": {"program": "our DFT code", "charge": 1, "energy_eV": -1.57, "by_charge_with_fermi_level_at_valence_band_top_eV": {"+1": -2.38, "−1": -0.26}}, "rev-vdW-DF2": {"program": "VASP, shifted towards our DFT code", "charge": 1, "energy_eV": -1.69}, "agreement": {"on_the_sign": "they agree", "spread_eV": 0.13, "spread_as_percent_of_the_mean_size": 8}}, "explaining_quantities": {"about": "These are for the first supercell, and the charges that came out stable, except those whose energy is only an estimate. Each functional relaxes from the last one's structure, and stops once it's predicted to gain under 8 meV more (16 in r²SCAN, after its first step), so distances may be a few hundredths of an Å off its own minimum, or still the last one's. One k-point can split bonds that should be equal, by as much as 6% for a soft centre in a narrow gap, and so a splitting of that size doesn't show a real distortion. A guest's move off its site may be false too. Orbitals are Kohn–Sham ones at the supercell's one k-point, which misses the band edges, and count from that functional's own valence-band top with no correction for the cell's charge, so they aren't transition levels. The nearest atoms needn't all be bonded.", "host_band_edges_on_r²SCAN+rVV10's_structure_with_the_mean_potentials_aligned": {"r²SCAN+rVV10": {"valence_band_top_eV": 0.0, "conduction_band_bottom_eV": 1.24}, "HSE06": {"valence_band_top_eV": -0.19, "conduction_band_bottom_eV": 1.43}}, "host_static_permittivity_in_r²SCAN_principal_values": [16.8, 17.2, 20.9], "r²SCAN+rVV10": {"moments_and_shares": "within VASP's atomic spheres", "nearest_atoms_of_the_replaced_atom_Å": {"Ge": [2.54, 2.55, 2.57]}, "by_charge": {"+1": {"nearest_atoms_Å": {"Ge": [2.05, 2.08], "S": [3.11]}, "guest_off_its_site_Å": 0.71, "largest_move_of_a_host_atom_Å": 0.68, "the_cell's_moment_μB": 0, "highest_filled_orbital": {"eV": -0.26, "percent_on_the_guest": 0}, "lowest_empty_orbital": {"eV": 1.29, "percent_on_the_guest": 1}}, "-1": {"nearest_atoms_Å": {"Ge": [1.86, 2.6, 2.9]}, "guest_off_its_site_Å": 0.98, "largest_move_of_a_host_atom_Å": 0.93, "the_cell's_moment_μB": 0, "highest_filled_orbital": {"eV": 0.3, "percent_on_the_guest": 1}, "lowest_empty_orbital": {"eV": 1.36, "percent_on_the_guest": 0}}}}, "HSE06": {"moments_and_shares": "Hirshfeld's and Voronoi's, in our DFT code", "nearest_atoms_of_the_replaced_atom_Å": {"Ge": [2.54, 2.55, 2.56]}, "by_charge": {"+1": {"nearest_atoms_Å": {"Ge": [2.06, 2.08], "S": [3.11]}, "guest_off_its_site_Å": 0.7, "largest_move_of_a_host_atom_Å": 0.69, "the_cell's_moment_μB": 0, "highest_filled_orbital": {"eV": -0.26, "percent_on_the_guest": 0}, "lowest_empty_orbital": {"eV": 1.71, "percent_on_the_guest": 2}}, "-1": {"nearest_atoms_Å": {"Ge": [1.84, 2.63, 2.92]}, "guest_off_its_site_Å": 1.01, "largest_move_of_a_host_atom_Å": 0.95, "the_cell's_moment_μB": 0, "highest_filled_orbital": {"eV": 0.37, "percent_on_the_guest": 1}, "lowest_empty_orbital": {"eV": 1.76, "percent_on_the_guest": 0}}}}, "DD-RSH-CAM": {"moments_and_shares": "Hirshfeld's and Voronoi's, in our DFT code", "nearest_atoms_of_the_replaced_atom_Å": {"Ge": [2.54, 2.55, 2.57]}, "by_charge": {"+1": {"nearest_atoms_Å": {"Ge": [2.04, 2.06], "S": [3.1]}, "guest_off_its_site_Å": 0.73, "largest_move_of_a_host_atom_Å": 0.69, "the_cell's_moment_μB": 0, "highest_filled_orbital": {"eV": -0.25, "percent_on_the_guest": 0}, "lowest_empty_orbital": {"eV": 1.67, "percent_on_the_guest": 2}}, "-1": {"nearest_atoms_Å": {"Ge": [1.81, 2.63, 2.92]}, "guest_off_its_site_Å": 1.02, "largest_move_of_a_host_atom_Å": 0.95, "the_cell's_moment_μB": 0, "highest_filled_orbital": {"eV": 0.34, "percent_on_the_guest": 1}, "lowest_empty_orbital": {"eV": 1.72, "percent_on_the_guest": 0}}}}}, "structure": {"host": {"relaxed_in": "r²SCAN+rVV10", "relaxed_by": "our DFT code", "cell": {"a": 5.773, "b": 5.773, "c": 11.269, "alpha": 101.96, "beta": 101.63, "gamma": 101.46}, "sites": [["Ge", "2i", 0.1141, 0.2519, 0.1172], ["Ge", "2i", 0.2436, 0.6238, 0.6297], ["Ge", "2i", 0.2426, 0.8629, 0.371], ["Ge", "2i", 0.3783, 0.2491, 0.8775], ["Se", "2i", 0.299, 0.2985, 0.3499], ["S", "2i", 0.1939, 0.2135, 0.657], ["S", "2i", 0.2077, 0.6946, 0.1495], ["S", "2i", 0.2966, 0.8087, 0.8512]], "starting_structure": "an ordered model of a disordered alloy, made by putting other elements into a structure from the Materials Project or the Crystallography Open Database and relaxing it with the learned potential PET-OMat"}, "defect_in_r²SCAN+rVV10": {"supercell_vectors_Å": [[2.353, -11.303, 0.0], [-11.546, -0.059, -0.001], [-3.515, 2.827, -10.665]], "the_16_nearest_atoms_from_the_guest_by_charge_Å": {"+1": [["Ge", -0.26, -2.01, 0.31], ["Ge", 1.93, 0.7, 0.31], ["S", 2.32, 0.35, -2.03], ["S", 0.14, -2.4, -2.03], ["Ge", -1.32, 1.03, -2.97], ["S", -2.67, -2.34, 0.04], ["S", 1.72, 3.13, 0.04], ["Ge", 1.71, -1.31, 3.1], ["Se", 0.6, 1.82, 3.32], ["S", -1.74, -0.89, 3.38], ["S", 3.06, -2.46, 0.06], ["Ge", -1.68, 3.53, 0.34], ["Ge", -3.81, 0.9, 0.34], ["Ge", -1.93, 1.51, 3.15], ["Ge", 2.54, -2.07, -2.31], ["S", -1.19, 3.29, -2.05]], "-1": [["Ge", 0.5, -1.79, 0.07], ["Ge", 2.22, 1.12, -0.76], ["Ge", -2.69, 1.06, -0.18], ["S", -1.8, -2.33, -0.44], ["S", -0.72, -0.67, 2.82], ["Ge", 0.39, 1.16, -2.86], ["Ge", -0.87, 1.75, 2.5], ["S", -2.03, 0.6, -2.45], ["S", 1.09, -2.0, -2.41], ["Ge", 2.68, -0.97, 2.44], ["Se", 1.65, 2.12, 2.65], ["Ge", -0.48, 3.77, -0.4], ["Ge", -2.11, -1.79, -2.79], ["Ge", -3.1, -1.04, 2.51], ["S", 2.76, 3.51, -0.69], ["S", -0.07, 3.57, -2.77]]}}}, "notes": {"on all the methods": ["Charges from +1 to −1 were calculated, in a supercell of 64 atoms whose images lie 11.5 Å apart. There, at one mean-value k-point, away from Γ, VASP relaxed 56 defect structures with PBEsol, and then, with r²SCAN+rVV10, the best at each charge that the defect held. A relaxation stops, often at its first step in the second functional, once it is predicted to gain under 4 meV more in the first or 8 meV in the second (16 after its first step), and that gain is counted. One that runs out of steps may have up to 50 meV left. The size correction (after Kumagai and Oba) uses a static permittivity of 17 to 21 by axis. Of the structures in PBEsol, 36 began from random distortions, at charges of +1, 0 and −1. Where PBEsol left other forms near the best there, the lowest few were relaxed in r²SCAN+rVV10 too. Last, five in PBEsol began from the best structure of a nearby charge. That stage found no clearly lower state that is counted.", "Only the nearest neighbours are listed, so longer bonds may be left out.", "Every value leaves out spin–orbit coupling, which in r²SCAN+rVV10 hardly changes the host's gap.", "The host was relaxed with its symmetry kept. On a coarser k-mesh that both codes took, VASP's gap with the supercell's PAW files differs from our DFT code's in HSE06 by +0.005 eV (+0.3%), and in DD-RSH-CAM by +0.045 eV (+2.9%). The conduction-band bottom is set by our DFT code's gap, so depths below it from VASP's cells would change by as much against VASP's own.", "DD-RSH-CAM's share of exact exchange comes from the electronic permittivity in r²SCAN, and wasn't made self-consistent. Fitted to the screening in the random-phase approximation on r²SCAN's bands, its inverse range is 1.26 Å⁻¹.", "The search can still miss a lower structure. In 91 settled defects of a random sample, twelve further random starting structures at each charge that they held lowered the least energy at some Fermi level by over 0.1 eV in 11, in r²SCAN's first supercell. The median of those falls was 0.4 eV (17% of the gap), and the largest 1.9 eV. Counting unstable charges too, 27 of 424 states fell by over 0.1 eV. This record's values include no such further random structures.", "To scale any error here, 0.1 eV is 6.2% of this crystal's gap in HSE06. The tests and other runs of ours that the methods' notes cite mostly used earlier builds of the programs."], "on r²SCAN+rVV10": ["Aligned by the mean electrostatic potential, HSE06's valence-band top lies 0.19 eV below r²SCAN+rVV10's, and its conduction-band bottom 0.19 eV above r²SCAN+rVV10's, whose gap is 1.24 eV with the supercell's settings. Unless it is said below, a deep level stays put while those edges move, so its depth changes by that edge's shift.", "With r²SCAN+rVV10, VASP also relaxed the states that are stable or nearly so in a larger supercell, of 144 atoms whose images lie 15.3 Å apart, and corrected them likewise. That changed their energies by −0.04 eV at +1, +0.02 eV at 0 and +0.04 eV at −1. In that cell they and the perfect crystal were last relaxed with four k-points in place of one, which by itself changed their energies by up to 0.05 eV, except that a state with a trapped or a widely spread carrier kept one, and takes that change from a state without it. The results include those changes, while the structures and the relaxation that follows a capture are the first cell's. Any other charge takes the change of the nearest one that was repeated. Counting from the valence-band top, the first cell alone gave (+1/−1) at 0.91 eV.", "The level (+1/−1) takes more than one electron at once (negative U), and there the charge 0 lies 0.32 eV higher.", "At a charge of +1, it has 2 Ge at 2.07 Å, where Se had 3 Ge at 2.55 Å (of which 1 Ge is now 3.41 Å away), and lies 0.7 Å off the site. At a charge of −1, it has 2 Ge at 1.86 to 2.60 Å, where Se had 3 Ge at 2.55 Å (of which 1 Ge is now 3.11 Å away), and lies 1.0 Å off the site, and one Ge atom has moved 0.9 Å towards the defect's site.", "These energies put the crystal 27 meV per atom above its competing phases of other formulas, which is within the functional's error, so it is taken as level with them, which narrows the chemical potentials' range or fixes them.", "The following capture's numbers are only for information, and aren't settled, since a carrier has a wide orbital, which so small a cell confines. At a charge of 0 the defect can capture an electron from the conduction-band bottom, which frees 0.98 eV. The atoms then move, by 14.5 amu^½ Å in mass-weighted distance. Any error in HSE06's gap passes into these energies. So this capture's relaxation probably includes a step from one well to another, which one pair of parabolas doesn't describe, and no phonon energy, Huang–Rhys factor, barrier or width is given. This capture is at the level (0/−1), 0.63 eV above the valence-band top and 0.98 eV below the conduction-band bottom. That isn't among the levels above, since the state at a charge of 0 misses being stable by 0.32 eV where it comes nearest. In that state, with one unpaired electron and 48% of the atoms' spin on one Ge, it has 2 Ge at 1.96 to 2.18 Å, where Se had 3 Ge at 2.55 Å (of which 1 Ge is now 3.11 Å away), and lies 0.8 Å off the site.", "F₂ is taken as no richer than at 1000 K and 1 bar, and all else is at 0 K.", "The chemical potentials rest on energies at 0 K in r²SCAN+rVV10, by our DFT code, of the elements, the host and any competing phases, each relaxed within its symmetry and searched for lower magnetic states in small cells. Those phases were picked from lists of known and predicted crystals by earlier calculations and learned potentials' estimates, so one may have been missed. Unmeasured cells that seem to be only the host with a little of the guest weren't counted."], "on HSE06": ["Our DFT code then relaxed the perfect cell and three of the defect's structures in HSE06, on the same lattice but without dispersion forces. The perfect cell's atoms moved by up to 0.02 Å, which gained 0.02 eV, and the defect's structures were given the same moves beforehand. The valence-band top and the gap of 1.64 eV are HSE06's by our DFT code for the crystal's own cell, whose atoms were relaxed likewise, but on a k-mesh and with its symmetry kept. That widened the gap by 0.02 eV.", "At each structure's end our DFT code searched for a lower electronic state, with the net spin free. The atoms were held in that search, so it can miss a state that is lower only once they have moved. For the states that count it found none more than 0.03 eV lower.", "With r²SCAN+rVV10, VASP also relaxed the states that are stable or nearly so in a larger supercell, of 144 atoms whose images lie 15.3 Å apart, and corrected them likewise. That changed their energies by −0.04 eV at +1, +0.02 eV at 0 and +0.04 eV at −1. In that cell they and the perfect crystal were last relaxed with four k-points in place of one, which by itself changed their energies by up to 0.05 eV, except that a state with a trapped or a widely spread carrier kept one, and takes that change from a state without it. HSE06 wasn't run in that cell, and its energies at those charges are given the same changes. Any other charge takes the change of the nearest one that was repeated.", "As the Fermi level rises through the gap, the defect's charge goes from +1 to −1. (+1/−1) lies 1.06 eV above the valence-band top and 0.58 eV below the conduction-band bottom. It takes more than one electron at once (negative U), and there the charge 0 lies 0.16 eV higher.", "Counting from the valence-band top, the study from r²SCAN+rVV10's energies, in HSE06's gap of 1.62 eV on r²SCAN's structure, has (+1/−1) at 0.95 eV.", "At a charge of +1, it has 2 Ge at 2.07 Å, where Se had 3 Ge at 2.54 Å (of which 1 Ge is now 3.40 Å away), and lies 0.7 Å off the site. At a charge of −1, it has 2 Ge at 1.84 to 2.63 Å, where Se had 3 Ge at 2.54 Å (of which 1 Ge is now 3.12 Å away), and lies 1.0 Å off the site, and one Ge atom has moved 1.0 Å towards the defect's site.", "The defect's own relaxation in HSE06 gained 0.02 eV at +1, 0.02 eV at 0 and 0.03 eV at −1.", "The following capture's numbers are only for information, and aren't settled, since one of its two states isn't counted as stable. At a charge of −1 the defect can capture a hole from the valence-band top, which frees 0.90 eV. The atoms then move, by 14.8 amu^½ Å in mass-weighted distance, and give 0.35 eV to phonons, so the emission peaks at 0.55 eV. Of that relaxation, 0.06 eV is the correction for the cell's size, mostly for the ions' polarisation beyond it. The motion and its forces are only those within the cell. Any error in HSE06's gap passes into these energies. So this capture's relaxation probably includes a step from one well to another, which one pair of parabolas doesn't describe, and no phonon energy, Huang–Rhys factor, barrier or width is given. This capture is at the level (0/−1), 0.90 eV above the valence-band top and 0.74 eV below the conduction-band bottom. That isn't among the levels above, since the state at a charge of 0 misses being stable by 0.16 eV where it comes nearest. In that state, with one unpaired electron and 42% of the atoms' spin on one Ge, it has 2 Ge at 1.95 to 2.17 Å, where Se had 3 Ge at 2.54 Å (of which 1 Ge is now 3.13 Å away), and lies 0.8 Å off the site."], "on DD-RSH-CAM": ["Our DFT code then relaxed the perfect cell and three of the defect's structures in DD-RSH-CAM, on the same lattice but without dispersion forces. The perfect cell's atoms moved by up to 0.01 Å, which gained 0.01 eV, and the defect's structures were given the same moves beforehand. The valence-band top and the gap of 1.57 eV are DD-RSH-CAM's by our DFT code for the crystal's own cell, whose atoms were relaxed likewise, but on a k-mesh and with its symmetry kept. That widened the gap by 0.01 eV. DD-RSH-CAM's share of exact exchange falls from 100% at short range to 9% at long range, which is the inverse of the crystal's electronic permittivity, and is half way between at 0.4 Å.", "At each structure's end our DFT code searched for a lower electronic state, with the net spin free. The atoms were held in that search, so it can miss a state that is lower only once they have moved. For the states that count it found none more than 0.03 eV lower.", "With r²SCAN+rVV10, VASP also relaxed the states that are stable or nearly so in a larger supercell, of 144 atoms whose images lie 15.3 Å apart, and corrected them likewise. That changed their energies by −0.04 eV at +1, +0.02 eV at 0 and +0.04 eV at −1. In that cell they and the perfect crystal were last relaxed with four k-points in place of one, which by itself changed their energies by up to 0.05 eV, except that a state with a trapped or a widely spread carrier kept one, and takes that change from a state without it. DD-RSH-CAM wasn't run in that cell, and its energies at those charges are given the same changes. Any other charge takes the change of the nearest one that was repeated.", "As the Fermi level rises through the gap, the defect's charge goes from +1 to −1. (+1/−1) lies 1.02 eV above the valence-band top and 0.56 eV below the conduction-band bottom. It takes more than one electron at once (negative U), and there the charge 0 lies 0.16 eV higher.", "Counting from the valence-band top, the study from r²SCAN+rVV10's energies, in HSE06's gap of 1.6 eV, has (+1/−1) at 0.95 eV. That puts (+1/−1) 0.67 eV below HSE06's conduction-band bottom.", "At a charge of +1, it has 2 Ge at 2.05 Å, where Se had 3 Ge at 2.55 Å (of which 1 Ge is now 3.42 Å away), and lies 0.7 Å off the site. At a charge of −1, it has 2 Ge at 1.81 to 2.63 Å, where Se had 3 Ge at 2.55 Å (of which 1 Ge is now 3.12 Å away), and lies 1.0 Å off the site, and one Ge atom has moved 1.0 Å towards the defect's site.", "The defect's own relaxation in DD-RSH-CAM gained 0.03 eV at +1, 0.04 eV at 0 and 0.05 eV at −1.", "The following capture's numbers are only for information, and aren't settled, since one of its two states isn't counted as stable. At a charge of −1 the defect can capture a hole from the valence-band top, which frees 0.86 eV. The atoms then move, by 14.9 amu^½ Å in mass-weighted distance, and give 0.32 eV to phonons, so the emission peaks at 0.54 eV. Of that relaxation, 0.06 eV is the correction for the cell's size, mostly for the ions' polarisation beyond it. The motion and its forces are only those within the cell. Any error in DD-RSH-CAM's gap passes into these energies. So this capture's relaxation probably includes a step from one well to another, which one pair of parabolas doesn't describe, and no phonon energy, Huang–Rhys factor, barrier or width is given. This capture is at the level (0/−1), 0.86 eV above the valence-band top and 0.71 eV below the conduction-band bottom. That isn't among the levels above, since the state at a charge of 0 misses being stable by 0.16 eV where it comes nearest. In that state, with one unpaired electron and 39% of the atoms' spin on one Ge, it has 2 Ge at 1.92 to 2.15 Å, where Se had 3 Ge at 2.55 Å (of which 1 Ge is now 3.16 Å away), and lies 0.9 Å off the site."]}, "run_times": ["HSE06 single point, with a search for lower states, in our DFT code, 2 runs (64 atoms): 574 to 658 s each on 8 vCPUs (AMD EPYC, Intel Xeon).", "HSE06 relaxation, with a search for lower states, in our DFT code, 4 runs (64 atoms): 276 to 822 s each on 8 vCPUs (AMD EPYC).", "HSE06 band edges of the host in our DFT code, 2 runs (16 atoms): 129 to 139 s each on 16 vCPUs (Intel Xeon).", "HSE06 relaxation of the host's own cell in our DFT code (16 atoms): 64 s on 8 vCPUs (Intel Xeon).", "DD-RSH-CAM single point, with a search for lower states, in our DFT code, 2 runs (64 atoms): 883 to 941 s each on 8 vCPUs (AMD EPYC, Intel Xeon).", "DD-RSH-CAM relaxation, with a search for lower states, in our DFT code, 4 runs (64 atoms): 1,046 to 3,869 s each on 8 vCPUs (AMD EPYC, Intel Xeon).", "DD-RSH-CAM band edges of the host in our DFT code, 2 runs (16 atoms): 126 to 151 s each on 16 vCPUs (Intel Xeon).", "DD-RSH-CAM relaxation of the host's own cell in our DFT code (16 atoms): 215 s on 8 vCPUs (Intel Xeon).", "HSE06 single point of a reference in our DFT code, 2 runs (2 to 3 atoms): 5 to 26 s each on 8 vCPUs (AMD EPYC).", "r²SCAN+rVV10 single point, with a search for lower states, in our DFT code, 3 runs (64 atoms): 63 to 245 s each on 8 vCPUs (AMD EPYC, Intel Xeon).", "r²SCAN+rVV10 single point of a reference in our DFT code, 2 runs (2 to 3 atoms): 4 to 11 s each on 8 vCPUs (AMD EPYC, Intel Xeon)."]}